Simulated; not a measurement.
{"formula": "BaCu3InS4", "space_group": "Ama2", "property": "core-level binding energy in X-ray photoemission", "of": {"line": "Ba 3d5/2"}, "method": {"name": "HSE06 without the valence electrons' spin–orbit coupling, with a core electron taken out of one atom in a supercell of 54 atoms, and the valence electrons relaxed (ΔSCF)", "program": "dft", "known_error": "In our tests without moments, this calculation in HSE06 put 15 measured lines of elements past Ti too low by 0.4 to 2.8 eV, and in our runs it put the 3d lines of Ba and Cs about 5 eV below estimates that add r²SCAN's shift to the metal's measured line, so only differences between one element's crystals should be set against measurements."}, "notes": ["The hole leaves the supercell charged. The DFT code adds 0.28 eV for its periodic images, with the electrons' permittivity of 7.1 to 7.2 that it gives in r²SCAN.", "Counted from the valence band's top, an energy tells as much of that top as of the atom's charge, and a spectrum that is counted from the Fermi level would lie higher.", "The energies are the calculation's own, with no measured line to set their scale. In the supercell, the DFT code's search for a lower state of the electrons was off. Satellites, vibrations and surfaces are left out.", "The remaining notes are on the crystal's structure and ground state.", "r²SCAN puts Cu's and Ag's filled d levels too high, so such a compound's gap is typically 0.6 to 1.1 eV too narrow, and can close."], "structure": {"cell": {"a": 10.557, "b": 10.763, "c": 6.684}, "sites": [["Ba", "4a", 0, 0, 0], ["Cu", "4b", 0.25, 0.1126, 0.2976], ["Cu", "8c", 0.1234, 0.2136, 0.5879], ["In", "4b", 0.25, 0.3653, 0.0888], ["S", "4b", 0.25, 0.0754, 0.7508], ["S", "4b", 0.25, 0.4056, 0.7296], ["S", "8c", 0.0738, 0.248, 0.2547]], "relaxed_in": "r²SCAN", "starting_structure": "a calculated one from the Open Quantum Materials Database"}, "values": {"binding_energy_from_the_valence_band_top_eV": 775.32, "counted_from": "the valence band's top"}, "ground_state": {"method": "r²SCAN", "program": "dft", "energy_above_hull_meV_per_atom": 12, "magnetic_order": "none"}, "notes_on_the_results": {"notes": ["The same calculation in plain r²SCAN gives 778.68 eV. Part of that difference is the core's own, and alike in all of the element's crystals."]}, "run_times": {"this_property": ["HSE06 single point (18 atoms, 18 k-points): 43 s on 16 vCPUs (AMD EPYC).", "r²SCAN DFPT permittivity and Born charges with their ground state (18 atoms, 96 k-points, further k-points of its own for the field's response): 2.3 min on 16 vCPUs (AMD EPYC).", "pydefect, image-charge correction: 1 s on 4 vCPUs (Intel Xeon).", "HSE06 ΔSCF core-level binding energy from a ground state and a spin-polarised core-hole run (54 atoms, 6 k-points): 46 min on 32 vCPUs (AMD EPYC).", "r²SCAN single point (18 atoms, 18 k-points): 14 s on 4 vCPUs (AMD EPYC).", "r²SCAN ΔSCF core-level binding energy from a ground state and a spin-polarised core-hole run (54 atoms, 6 k-points): 2.9 min on 16 vCPUs (AMD EPYC).", "Together these used 26 vCPU-hours."]}}